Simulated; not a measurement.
{"material": "amorphous Ta₀.₈Y₀.₂O₂.₃ on GaN", "family": "amorphous insulators on GaN and silicon carbide", "design": {"channel": "GaN", "host": "Ta", "guest": "Y", "share": 0.2, "nitrogen": 0}, "what": "one periodic stack of amorphous Ta₀.₈Y₀.₂O₂.₃ and GaN(0001), with two interfaces", "formula": "Ga120Ta24Y6H18N120O78", "method": "Quenched from the melt with the learned potential PET-MAD, and partly relaxed in r²SCAN with the channel's inner planes held. The barriers use this stack's line-up, HSE06 edges for the channel, and dielectric-dependent PBE0 edges for the vibrating glass. The channel is two mirrored halves, whose backs are capped with hydrogen and face each other across a gap.", "check_against_measurements": {"summary": "Barriers for holes were compared with 18 photoemission values from three groups, mostly of simple oxides on GaN. A change of insulator within one group's values was 0.63 eV off, against 1.03 eV for predicting no change, but among the metal oxides alone it was hardly better than predicting no change. Barriers for electrons failed the same check (1.6 eV off, no better than no change), and oxynitrides, the interface's own dipole and the other properties are unchecked.", "properties": {"barrier for holes": {"bar": "missed, with an error in a change of 0.63 eV, where 0.5 was allowed and predicting no change gives 1.03", "least_change_taken_as_resolved": "0.65 eV"}}, "failed": {"barrier for electrons": "an error in a change of 1.63 eV, against a bar of 0.50 and 1.60 for predicting no change"}}, "known_limit": "Against 12 measured cases on GaN and SiC, ten of this method's conduction edges were within about 0.8 eV, as often high as low. MgO's was about 3 eV too low, and that of an oxide of Al and Ti 1.5 eV too high. So a change in the barrier for electrons between insulators was no better than predicting none.", "caveats": ["By our own rule, a cell is partly crystallised if its cations' strongest Bragg peak is over half a perfect crystal's. Glassy ones have 0.15 to 0.4 of it, and some lie between.", "The hybrid's gaps of these glasses can miss those of real films by about 2 eV either way. Silica's is 9.9 eV against a measured 8.9 (Afanas'ev and Stesmans, 2000), and MgO's barriers on GaN are 2.3 eV for holes and 0.1 for electrons, against a measured 1.2 and 2.8 (Supardan and colleagues, 2019)."], "against_photoemission": "This very pair wasn't compared. In the check's Ta₂O₅ on GaN, the insulator's conduction edge over the channel's valence edge is 0.78 eV above one group's measured value, and the barrier for holes is 0.44 eV above one group's measured value. This design may miss by another amount.", "quench_ps": 13.8, "partly_crystallised": false, "strongest_bragg_peak_of_the_cations": 0.35, "barriers_ev": {"electrons": 1.218, "holes": 1.196}, "r2scan_gap_at_one_k_point_ev": 2.356, "largest_force_left_ev_angstrom": 0.069, "structure_from_learned_potential": {"lattice_angstrom": [[9.567, 5.524, 0.0], [-9.567, 5.524, 0.0], [0.0, 0.0, 45.739]], "sites_fractional": [["Ga", 0.0051, 0.5002, 0.6104], ["Ga", 0.1674, 0.834, 0.6132], ["Ga", 0.9998, 0.9976, 0.6134], ["Ga", 0.1654, 0.3324, 0.6151], ["Ga", 0.3354, 0.6643, 0.6139], ["Ga", 0.3373, 0.1668, 0.6145], ["Ga", 0.4937, 0.4921, 0.6137], ["Ga", 0.6656, 0.8298, 0.615], ["Ga", 0.4994, 0.9967, 0.6125], ["Ga", 0.6705, 0.3347, 0.6128], ["Ga", 0.8373, 0.6666, 0.6112], ["Ga", 0.8347, 0.166, 0.6149], ["N", 0.1723, 0.6703, 0.5994], ["N", 0.3336, 0.9993, 0.5989], ["N", 0.1681, 0.1662, 0.6012], ["N", 0.3304, 0.4967, 0.5988], ["N", 0.5016, 0.8306, 0.5997], ["N", 0.5026, 0.331, 0.5991], ["N", 0.6653, 0.6622, 0.6008], ["N", 0.8319, 0.9979, 0.6007], ["N", 0.6683, 0.1653, 0.6005], ["N", 0.836, 0.4999, 0.5979], ["N", 0.0019, 0.8337, 0.5983], ["N", 0.9994, 0.3289, 0.5992], ["Ga", 0.1683, 0.668, 0.5566], ["Ga", 0.3332, 0.0002, 0.5567], ["Ga", 0.1674, 0.1671, 0.5576], ["Ga", 0.3326, 0.4993, 0.5568], ["Ga", 0.5001, 0.8325, 0.557], ["Ga", 0.5001, 0.3329, 0.5568], ["Ga", 0.6659, 0.6659, 0.5572], ["Ga", 0.8328, 0.9996, 0.5574], ["Ga", 0.6672, 0.1666, 0.5571], ["Ga", 0.8333, 0.4998, 0.5559], ["Ga", 0.0008, 0.8337, 0.5562], ["Ga", 0.0002, 0.3319, 0.5567], ["N", 0.0, 0.5, 0.5426], ["N", 0.1667, 0.8333, 0.5426], ["N", 0.0, 0.0, 0.5426], ["N", 0.1667, 0.3333, 0.5426], ["N", 0.3333, 0.6667, 0.5426], ["N", 0.3333, 0.1667, 0.5426], ["N", 0.5, 0.5, 0.5426], ["N", 0.6667, 0.8333, 0.5426], ["N", 0.5, 0.0, 0.5426], ["N", 0.6667, 0.3333, 0.5426], ["N", 0.8333, 0.6667, 0.5426], ["N", 0.8333, 0.1667, 0.5426], ["Ga", 0.0, 0.5, 0.4999], ["Ga", 0.1667, 0.8333, 0.4999], ["Ga", 0.0, 0.0, 0.4999], ["Ga", 0.1667, 0.3333, 0.4999], ["Ga", 0.3333, 0.6667, 0.4999], ["Ga", 0.3333, 0.1667, 0.4999], ["Ga", 0.5, 0.5, 0.4999], ["Ga", 0.6667, 0.8333, 0.4999], ["Ga", 0.5, 0.0, 0.4999], ["Ga", 0.6667, 0.3333, 0.4999], ["Ga", 0.8333, 0.6667, 0.4999], ["Ga", 0.8333, 0.1667, 0.4999], ["N", 0.1667, 0.6667, 0.4859], ["N", 0.3333, 1.0, 0.4859], ["N", 0.1667, 0.1667, 0.4859], ["N", 0.3333, 0.5, 0.4859], ["N", 0.5, 0.8333, 0.4859], ["N", 0.5, 0.3333, 0.4859], ["N", 0.6667, 0.6667, 0.4859], ["N", 0.8333, 1.0, 0.4859], ["N", 0.6667, 0.1667, 0.4859], ["N", 0.8333, 0.5, 0.4859], ["N", 0.0, 0.8333, 0.4859], ["N", 1.0, 0.3333, 0.4859], ["Ga", 0.1667, 0.6667, 0.4431], ["Ga", 0.3333, 1.0, 0.4431], ["Ga", 0.1667, 0.1667, 0.4431], ["Ga", 0.3333, 0.5, 0.4431], ["Ga", 0.5, 0.8333, 0.4431], ["Ga", 0.5, 0.3333, 0.4431], ["Ga", 0.6667, 0.6667, 0.4431], ["Ga", 0.8333, 1.0, 0.4431], ["Ga", 0.6667, 0.1667, 0.4431], ["Ga", 0.8333, 0.5, 0.4431], ["Ga", 0.0, 0.8333, 0.4431], ["Ga", 1.0, 0.3333, 0.4431], ["N", 0.0, 0.5, 0.4291], ["N", 0.1667, 0.8333, 0.4291], ["N", 0.0, 0.0, 0.4291], ["N", 0.1667, 0.3333, 0.4291], ["N", 0.3333, 0.6667, 0.4291], ["N", 0.3333, 0.1667, 0.4291], ["N", 0.5, 0.5, 0.4291], ["N", 0.6667, 0.8333, 0.4291], ["N", 0.5, 0.0, 0.4291], ["N", 0.6667, 0.3333, 0.4291], ["N", 0.8333, 0.6667, 0.4291], ["N", 0.8333, 0.1667, 0.4291], ["Ga", 0.0, 0.5, 0.3863], ["Ga", 0.1667, 0.8333, 0.3863], ["Ga", 0.0, 0.0, 0.3863], ["Ga", 0.1667, 0.3333, 0.3863], ["Ga", 0.3333, 0.6667, 0.3863], ["Ga", 0.3333, 0.1667, 0.3863], ["Ga", 0.5, 0.5, 0.3863], ["Ga", 0.6667, 0.8333, 0.3863], ["Ga", 0.5, 0.0, 0.3863], ["Ga", 0.6667, 0.3333, 0.3863], ["Ga", 0.8333, 0.6667, 0.3863], ["Ga", 0.8333, 0.1667, 0.3863], ["N", 0.1667, 0.6667, 0.3723], ["N", 0.3333, 1.0, 0.3723], ["N", 0.1667, 0.1667, 0.3723], ["N", 0.3333, 0.5, 0.3723], ["N", 0.5, 0.8333, 0.3723], ["N", 0.5, 0.3333, 0.3723], ["N", 0.6667, 0.6667, 0.3723], ["N", 0.8333, 1.0, 0.3723], ["N", 0.6667, 0.1667, 0.3723], ["N", 0.8333, 0.5, 0.3723], ["N", 0.0, 0.8333, 0.3723], ["N", 1.0, 0.3333, 0.3723], ["H", 0.3333, 1.0, 0.35], ["H", 0.1667, 0.1667, 0.35], ["H", 0.3333, 0.5, 0.35], ["H", 0.5, 0.8333, 0.35], ["H", 0.6667, 0.6667, 0.35], ["H", 0.6667, 0.1667, 0.35], ["H", 0.8333, 0.5, 0.35], ["H", 0.0, 0.8333, 0.35], ["H", 1.0, 0.3333, 0.35], ["Ga", 0.0024, 0.512, 0.9959], ["Ga", 0.1651, 0.837, 0.0034], ["Ga", 0.0043, 0.0041, 0.0001], ["Ga", 0.169, 0.3324, 0.0007], ["Ga", 0.3329, 0.6656, 0.0014], ["Ga", 0.3365, 0.1675, 0.9993], ["Ga", 0.4997, 0.5026, 0.0013], ["Ga", 0.6635, 0.8362, 0.999], ["Ga", 0.4925, 0.9957, 0.0036], ["Ga", 0.6688, 0.3407, 0.997], ["Ga", 0.8318, 0.6723, 0.0025], ["Ga", 0.8285, 0.1688, 0.9993], ["N", 0.1656, 0.6679, 0.0138], ["N", 0.3319, 0.0034, 0.0163], ["N", 0.1705, 0.1683, 0.0149], ["N", 0.3316, 0.4985, 0.0156], ["N", 0.4985, 0.8312, 0.0155], ["N", 0.5029, 0.336, 0.0132], ["N", 0.6645, 0.672, 0.0143], ["N", 0.8339, 0.0037, 0.0126], ["N", 0.6628, 0.1704, 0.0134], ["N", 0.835, 0.5031, 0.0131], ["N", 0.9977, 0.8369, 0.0154], ["N", 0.9992, 0.3389, 0.0103], ["Ga", 0.1661, 0.6658, 0.0566], ["Ga", 0.3333, 0.0012, 0.0579], ["Ga", 0.1678, 0.1669, 0.0569], ["Ga", 0.3333, 0.4995, 0.0573], ["Ga", 0.5, 0.8323, 0.0574], ["Ga", 0.5007, 0.3331, 0.0561], ["Ga", 0.666, 0.6676, 0.0569], ["Ga", 0.8335, 0.0003, 0.056], ["Ga", 0.6665, 0.1682, 0.0564], ["Ga", 0.8337, 0.4995, 0.056], ["Ga", 0.9997, 0.8343, 0.0575], ["Ga", 0.0002, 0.3349, 0.0554], ["N", 0.0, 0.5, 0.0708], ["N", 0.1667, 0.8333, 0.0708], ["N", 0.0, 0.0, 0.0708], ["N", 0.1667, 0.3333, 0.0708], ["N", 0.3333, 0.6667, 0.0708], ["N", 0.3333, 0.1667, 0.0708], ["N", 0.5, 0.5, 0.0708], ["N", 0.6667, 0.8333, 0.0708], ["N", 0.5, 0.0, 0.0708], ["N", 0.6667, 0.3333, 0.0708], ["N", 0.8333, 0.6667, 0.0708], ["N", 0.8333, 0.1667, 0.0708], ["Ga", 0.0, 0.5, 0.1136], ["Ga", 0.1667, 0.8333, 0.1136], ["Ga", 0.0, 0.0, 0.1136], ["Ga", 0.1667, 0.3333, 0.1136], ["Ga", 0.3333, 0.6667, 0.1136], ["Ga", 0.3333, 0.1667, 0.1136], ["Ga", 0.5, 0.5, 0.1136], ["Ga", 0.6667, 0.8333, 0.1136], ["Ga", 0.5, 0.0, 0.1136], ["Ga", 0.6667, 0.3333, 0.1136], ["Ga", 0.8333, 0.6667, 0.1136], ["Ga", 0.8333, 0.1667, 0.1136], ["N", 0.1667, 0.6667, 0.1276], ["N", 0.3333, 1.0, 0.1276], ["N", 0.1667, 0.1667, 0.1276], ["N", 0.3333, 0.5, 0.1276], ["N", 0.5, 0.8333, 0.1276], ["N", 0.5, 0.3333, 0.1276], ["N", 0.6667, 0.6667, 0.1276], ["N", 0.8333, 1.0, 0.1276], ["N", 0.6667, 0.1667, 0.1276], ["N", 0.8333, 0.5, 0.1276], ["N", 0.0, 0.8333, 0.1276], ["N", 1.0, 0.3333, 0.1276], ["Ga", 0.1667, 0.6667, 0.1703], ["Ga", 0.3333, 1.0, 0.1703], ["Ga", 0.1667, 0.1667, 0.1703], ["Ga", 0.3333, 0.5, 0.1703], ["Ga", 0.5, 0.8333, 0.1703], ["Ga", 0.5, 0.3333, 0.1703], ["Ga", 0.6667, 0.6667, 0.1703], ["Ga", 0.8333, 1.0, 0.1703], ["Ga", 0.6667, 0.1667, 0.1703], ["Ga", 0.8333, 0.5, 0.1703], ["Ga", 0.0, 0.8333, 0.1703], ["Ga", 1.0, 0.3333, 0.1703], ["N", 0.0, 0.5, 0.1843], ["N", 0.1667, 0.8333, 0.1843], ["N", 0.0, 0.0, 0.1843], ["N", 0.1667, 0.3333, 0.1843], ["N", 0.3333, 0.6667, 0.1843], ["N", 0.3333, 0.1667, 0.1843], ["N", 0.5, 0.5, 0.1843], ["N", 0.6667, 0.8333, 0.1843], ["N", 0.5, 0.0, 0.1843], ["N", 0.6667, 0.3333, 0.1843], ["N", 0.8333, 0.6667, 0.1843], ["N", 0.8333, 0.1667, 0.1843], ["Ga", 0.0, 0.5, 0.2271], ["Ga", 0.1667, 0.8333, 0.2271], ["Ga", 0.0, 0.0, 0.2271], ["Ga", 0.1667, 0.3333, 0.2271], ["Ga", 0.3333, 0.6667, 0.2271], ["Ga", 0.3333, 0.1667, 0.2271], ["Ga", 0.5, 0.5, 0.2271], ["Ga", 0.6667, 0.8333, 0.2271], ["Ga", 0.5, 0.0, 0.2271], ["Ga", 0.6667, 0.3333, 0.2271], ["Ga", 0.8333, 0.6667, 0.2271], ["Ga", 0.8333, 0.1667, 0.2271], ["N", 0.1667, 0.6667, 0.2411], ["N", 0.3333, 1.0, 0.2411], ["N", 0.1667, 0.1667, 0.2411], ["N", 0.3333, 0.5, 0.2411], ["N", 0.5, 0.8333, 0.2411], ["N", 0.5, 0.3333, 0.2411], ["N", 0.6667, 0.6667, 0.2411], ["N", 0.8333, 1.0, 0.2411], ["N", 0.6667, 0.1667, 0.2411], ["N", 0.8333, 0.5, 0.2411], ["N", 0.0, 0.8333, 0.2411], ["N", 1.0, 0.3333, 0.2411], ["H", 0.3333, 1.0, 0.2634], ["H", 0.1667, 0.1667, 0.2634], ["H", 0.3333, 0.5, 0.2634], ["H", 0.5, 0.8333, 0.2634], ["H", 0.6667, 0.6667, 0.2634], ["H", 0.6667, 0.1667, 0.2634], ["H", 0.8333, 0.5, 0.2634], ["H", 0.0, 0.8333, 0.2634], ["H", 1.0, 0.3333, 0.2634], ["O", 0.9984, 0.0219, 0.8039], ["Ta", 0.8894, 0.2209, 0.6943], ["O", 0.8483, 0.7677, 0.8303], ["Y", 0.8001, 0.5085, 0.7413], ["O", 0.9009, 0.3951, 0.7025], ["O", 0.8975, 0.4543, 0.905], ["O", 0.2872, 0.7503, 0.8249], ["Ta", 0.4414, 0.3154, 0.7711], ["O", 0.6529, 0.8117, 0.6552], ["O", 0.7258, 0.0121, 0.9032], ["O", 0.0026, 0.674, 0.702], ["O", 0.7525, 0.781, 0.8865], ["O", 0.1607, 0.9921, 0.6993], ["O", 0.1669, 0.8566, 0.6542], ["Ta", 0.1541, 0.1305, 0.724], ["O", 0.7803, 0.2891, 0.8235], ["O", 0.046, 0.0373, 0.961], ["O", 0.342, 0.33, 0.9163], ["Ta", 0.824, 0.3808, 0.8646], ["O", 0.154, 0.3417, 0.6557], ["O", 0.2006, 0.3193, 0.9608], ["O", 0.9949, 0.5573, 0.9547], ["O", 0.649, 0.302, 0.8779], ["Ta", 0.8861, 0.0899, 0.8798], ["O", 0.4838, 0.0261, 0.8247], ["O", 0.0656, 0.7689, 0.7993], ["Ta", 0.9535, 0.8453, 0.7842], ["O", 0.8877, 0.5657, 0.8505], ["O", 0.374, 0.8113, 0.765], ["O", 0.1244, 0.5979, 0.8707], ["O", 0.8787, 0.6751, 0.6519], ["O", 0.2224, 0.5177, 0.7088], ["O", 0.4739, 0.1343, 0.7029], ["O", 0.175, 0.8636, 0.9643], ["O", 0.9372, 0.7057, 0.9061], ["O", 0.508, 0.0694, 0.9189], ["O", 0.7261, 0.5107, 0.6985], ["O", 0.941, 0.2165, 0.7829], ["Ta", 0.3504, 0.9955, 0.6758], ["O", 0.6996, 0.3694, 0.6529], ["O", 0.769, 0.8571, 0.7818], ["O", 0.8262, 0.682, 0.9625], ["O", 0.353, 0.1548, 0.9588], ["Ta", 0.1696, 0.1593, 0.9332], ["O", 0.0422, 0.4947, 0.8173], ["O", 0.4533, 0.4784, 0.7827], ["O", 0.3272, 0.864, 0.7068], ["O", 0.0388, 0.9406, 0.7504], ["Ta", 0.5954, 0.1836, 0.8014], ["Ta", 0.6442, 0.756, 0.6936], ["O", 0.3141, 0.6185, 0.9627], ["Y", 0.5116, 0.3461, 0.687], ["Ta", 0.6345, 0.0088, 0.9395], ["O", 0.5003, 0.5717, 0.699], ["Ta", 0.8671, 0.5087, 0.6732], ["O", 0.4762, 0.1299, 0.7683], ["O", 0.0044, 0.5056, 0.6499], ["O", 0.289, 0.2837, 0.7034], ["O", 0.5342, 0.314, 0.8081], ["Ta", 0.5947, 0.611, 0.8883], ["O", 0.7726, 0.1554, 0.9595], ["O", 0.9826, 0.9597, 0.653], ["Ta", 0.9277, 0.3777, 0.7878], ["O", 0.8081, 0.6554, 0.7734], ["O", 0.6489, 0.0295, 0.7855], ["O", 0.9148, 0.2663, 0.871], ["O", 0.4435, 0.4441, 0.6519], ["O", 0.2498, 0.7765, 0.9168], ["O", 0.4902, 0.5069, 0.9615], ["O", 0.2279, 0.0388, 0.9133], ["O", 0.4582, 0.9521, 0.9642], ["O", 0.5414, 0.7685, 0.8149], ["Ta", 0.9322, 0.8033, 0.8673], ["O", 0.2508, 0.1997, 0.7598], ["O", 0.9883, 0.9916, 0.8696], ["O", 0.4728, 0.9727, 0.6523], ["O", 0.0082, 0.5139, 0.7584], ["O", 0.3635, 0.1564, 0.654], ["Y", 0.5213, 0.9995, 0.7339], ["O", 0.5574, 0.5474, 0.8513], ["Ta", 0.9962, 0.8376, 0.6788], ["Y", 0.6334, 0.6381, 0.8069], ["O", 0.7992, 0.0279, 0.8405], ["O", 0.5891, 0.849, 0.717], ["O", 0.736, 0.1241, 0.7152], ["O", 0.4519, 0.6244, 0.9072], ["O", 0.7496, 0.3269, 0.7713], ["Ta", 0.3073, 0.4844, 0.6767], ["O", 0.6888, 0.3802, 0.956], ["O", 0.6587, 0.5105, 0.911], ["O", 0.6447, 0.8663, 0.9593], ["O", 0.8415, 0.1677, 0.6559], ["O", 0.1091, 0.8289, 0.8574], ["Ta", 0.8319, 0.0302, 0.8005], ["O", 0.0307, 0.1612, 0.9098], ["O", 0.3388, 0.6352, 0.6537], ["O", 0.5597, 0.3806, 0.74], ["Ta", 0.4517, 0.8578, 0.8027], ["Y", 0.5182, 0.2797, 0.9215], ["Ta", 0.0991, 0.682, 0.8332], ["O", 0.1688, 0.4667, 0.9172], ["Ta", 0.1037, 0.5841, 0.9102], ["O", 0.8366, 0.8077, 0.7017], ["Y", 0.187, 0.6695, 0.7284], ["Ta", 0.307, 0.9479, 0.9358], ["O", 0.008, 0.1646, 0.7146], ["Ta", 0.3435, 0.4973, 0.9389], ["Ta", 0.8358, 0.5652, 0.9355]]}, "structure_after_r2scan": {"lattice_angstrom": [[9.567, 5.524, 0.0], [-9.567, 5.524, 0.0], [0.0, 0.0, 45.739]], "sites_fractional": [["Ga", 0.0039, 0.4983, 0.6104], ["Ga", 0.167, 0.833, 0.6133], ["Ga", 0.9994, 0.9963, 0.6133], ["Ga", 0.1649, 0.3308, 0.6148], ["Ga", 0.3349, 0.6627, 0.6139], ["Ga", 0.3368, 0.1652, 0.6144], ["Ga", 0.493, 0.4906, 0.6136], ["Ga", 0.6651, 0.8283, 0.615], ["Ga", 0.4985, 0.995, 0.6125], ["Ga", 0.6698, 0.3337, 0.6127], ["Ga", 0.837, 0.6655, 0.6112], ["Ga", 0.8342, 0.1647, 0.6148], ["N", 0.1716, 0.6689, 0.5995], ["N", 0.3332, 0.9979, 0.5988], ["N", 0.1678, 0.1647, 0.601], ["N", 0.33, 0.4955, 0.5987], ["N", 0.5012, 0.8291, 0.5997], ["N", 0.5019, 0.3296, 0.599], ["N", 0.665, 0.661, 0.6008], ["N", 0.8314, 0.9965, 0.6006], ["N", 0.6675, 0.1641, 0.6005], ["N", 0.8355, 0.499, 0.5978], ["N", 0.0017, 0.8326, 0.5983], ["N", 0.9989, 0.3276, 0.5991], ["Ga", 0.1683, 0.668, 0.5567], ["Ga", 0.3331, 0.0001, 0.5567], ["Ga", 0.1674, 0.167, 0.5576], ["Ga", 0.3325, 0.4993, 0.5567], ["Ga", 0.5001, 0.8324, 0.557], ["Ga", 0.5, 0.3327, 0.5568], ["Ga", 0.6658, 0.6658, 0.5573], ["Ga", 0.8327, 0.9995, 0.5574], ["Ga", 0.6671, 0.1665, 0.5572], ["Ga", 0.8332, 0.4998, 0.5559], ["Ga", 0.0008, 0.8336, 0.5562], ["Ga", 0.0001, 0.3318, 0.5566], ["N", 0.0, 0.5, 0.5426], ["N", 0.1667, 0.8333, 0.5426], ["N", 0.0, 0.0, 0.5426], ["N", 0.1667, 0.3333, 0.5426], ["N", 0.3333, 0.6667, 0.5426], ["N", 0.3333, 0.1667, 0.5426], ["N", 0.5, 0.5, 0.5426], ["N", 0.6667, 0.8333, 0.5426], ["N", 0.5, 0.0, 0.5426], ["N", 0.6667, 0.3333, 0.5426], ["N", 0.8333, 0.6667, 0.5426], ["N", 0.8333, 0.1667, 0.5426], ["Ga", 0.0, 0.5, 0.4999], ["Ga", 0.1667, 0.8333, 0.4999], ["Ga", 0.0, 0.0, 0.4999], ["Ga", 0.1667, 0.3333, 0.4999], ["Ga", 0.3333, 0.6667, 0.4999], ["Ga", 0.3333, 0.1667, 0.4999], ["Ga", 0.5, 0.5, 0.4999], ["Ga", 0.6667, 0.8333, 0.4999], ["Ga", 0.5, 0.0, 0.4999], ["Ga", 0.6667, 0.3333, 0.4999], ["Ga", 0.8333, 0.6667, 0.4999], ["Ga", 0.8333, 0.1667, 0.4999], ["N", 0.1667, 0.6667, 0.4859], ["N", 0.3333, 1.0, 0.4859], ["N", 0.1667, 0.1667, 0.4859], ["N", 0.3333, 0.5, 0.4859], ["N", 0.5, 0.8333, 0.4859], ["N", 0.5, 0.3333, 0.4859], ["N", 0.6667, 0.6667, 0.4859], ["N", 0.8333, 1.0, 0.4859], ["N", 0.6667, 0.1667, 0.4859], ["N", 0.8333, 0.5, 0.4859], ["N", 0.0, 0.8333, 0.4859], ["N", 1.0, 0.3333, 0.4859], ["Ga", 0.1667, 0.6667, 0.4431], ["Ga", 0.3333, 1.0, 0.4431], ["Ga", 0.1667, 0.1667, 0.4431], ["Ga", 0.3333, 0.5, 0.4431], ["Ga", 0.5, 0.8333, 0.4431], ["Ga", 0.5, 0.3333, 0.4431], ["Ga", 0.6667, 0.6667, 0.4431], ["Ga", 0.8333, 1.0, 0.4431], ["Ga", 0.6667, 0.1667, 0.4431], ["Ga", 0.8333, 0.5, 0.4431], ["Ga", 0.0, 0.8333, 0.4431], ["Ga", 1.0, 0.3333, 0.4431], ["N", 0.0, 0.5, 0.4291], ["N", 0.1667, 0.8333, 0.4291], ["N", 0.0, 0.0, 0.4291], ["N", 0.1667, 0.3333, 0.4291], ["N", 0.3333, 0.6667, 0.4291], ["N", 0.3333, 0.1667, 0.4291], ["N", 0.5, 0.5, 0.4291], ["N", 0.6667, 0.8333, 0.4291], ["N", 0.5, 0.0, 0.4291], ["N", 0.6667, 0.3333, 0.4291], ["N", 0.8333, 0.6667, 0.4291], ["N", 0.8333, 0.1667, 0.4291], ["Ga", 0.0, 0.5, 0.3863], ["Ga", 0.1667, 0.8333, 0.3863], ["Ga", 0.0, 0.0, 0.3863], ["Ga", 0.1667, 0.3333, 0.3863], ["Ga", 0.3333, 0.6667, 0.3863], ["Ga", 0.3333, 0.1667, 0.3863], ["Ga", 0.5, 0.5, 0.3863], ["Ga", 0.6667, 0.8333, 0.3863], ["Ga", 0.5, 0.0, 0.3863], ["Ga", 0.6667, 0.3333, 0.3863], ["Ga", 0.8333, 0.6667, 0.3863], ["Ga", 0.8333, 0.1667, 0.3863], ["N", 0.1667, 0.6667, 0.3723], ["N", 0.3333, 1.0, 0.3723], ["N", 0.1667, 0.1667, 0.3723], ["N", 0.3333, 0.5, 0.3723], ["N", 0.5, 0.8333, 0.3723], ["N", 0.5, 0.3333, 0.3723], ["N", 0.6667, 0.6667, 0.3723], ["N", 0.8333, 1.0, 0.3723], ["N", 0.6667, 0.1667, 0.3723], ["N", 0.8333, 0.5, 0.3723], ["N", 0.0, 0.8333, 0.3723], ["N", 1.0, 0.3333, 0.3723], ["H", 0.3333, 1.0, 0.35], ["H", 0.1667, 0.1667, 0.35], ["H", 0.3333, 0.5, 0.35], ["H", 0.5, 0.8333, 0.35], ["H", 0.6667, 0.6667, 0.35], ["H", 0.6667, 0.1667, 0.35], ["H", 0.8333, 0.5, 0.35], ["H", 0.0, 0.8333, 0.35], ["H", 1.0, 0.3333, 0.35], ["Ga", 0.0022, 0.5126, 0.9958], ["Ga", 0.1658, 0.838, 0.003], ["Ga", 0.0051, 0.005, 0.9993], ["Ga", 0.1698, 0.3329, 0.0004], ["Ga", 0.3325, 0.6662, 0.0012], ["Ga", 0.3373, 0.1684, 0.9991], ["Ga", 0.5003, 0.5039, 0.0013], ["Ga", 0.6638, 0.8363, 0.999], ["Ga", 0.4929, 0.9961, 0.0034], ["Ga", 0.6684, 0.3406, 0.9969], ["Ga", 0.8321, 0.6726, 0.0023], ["Ga", 0.8284, 0.169, 0.9991], ["N", 0.1655, 0.6687, 0.0138], ["N", 0.3325, 0.004, 0.0161], ["N", 0.1709, 0.1687, 0.0146], ["N", 0.3317, 0.4993, 0.0155], ["N", 0.4986, 0.8315, 0.0154], ["N", 0.5032, 0.3371, 0.0132], ["N", 0.6653, 0.6727, 0.0145], ["N", 0.8349, 0.0045, 0.0124], ["N", 0.663, 0.1706, 0.0132], ["N", 0.835, 0.5032, 0.013], ["N", 0.9985, 0.8379, 0.015], ["N", 0.9998, 0.3393, 0.0101], ["Ga", 0.166, 0.666, 0.0566], ["Ga", 0.3333, 0.0013, 0.0578], ["Ga", 0.1678, 0.1668, 0.0567], ["Ga", 0.3332, 0.4996, 0.0572], ["Ga", 0.4999, 0.8323, 0.0574], ["Ga", 0.5006, 0.3333, 0.0561], ["Ga", 0.666, 0.6678, 0.0569], ["Ga", 0.8337, 0.0004, 0.0559], ["Ga", 0.6663, 0.1682, 0.0563], ["Ga", 0.8336, 0.4995, 0.056], ["Ga", 0.9997, 0.8345, 0.0572], ["Ga", 0.0002, 0.3349, 0.0553], ["N", 0.0, 0.5, 0.0708], ["N", 0.1667, 0.8333, 0.0708], ["N", 0.0, 0.0, 0.0708], ["N", 0.1667, 0.3333, 0.0708], ["N", 0.3333, 0.6667, 0.0708], ["N", 0.3333, 0.1667, 0.0708], ["N", 0.5, 0.5, 0.0708], ["N", 0.6667, 0.8333, 0.0708], ["N", 0.5, 0.0, 0.0708], ["N", 0.6667, 0.3333, 0.0708], ["N", 0.8333, 0.6667, 0.0708], ["N", 0.8333, 0.1667, 0.0708], ["Ga", 0.0, 0.5, 0.1136], ["Ga", 0.1667, 0.8333, 0.1136], ["Ga", 0.0, 0.0, 0.1136], ["Ga", 0.1667, 0.3333, 0.1136], ["Ga", 0.3333, 0.6667, 0.1136], ["Ga", 0.3333, 0.1667, 0.1136], ["Ga", 0.5, 0.5, 0.1136], ["Ga", 0.6667, 0.8333, 0.1136], ["Ga", 0.5, 0.0, 0.1136], ["Ga", 0.6667, 0.3333, 0.1136], ["Ga", 0.8333, 0.6667, 0.1136], ["Ga", 0.8333, 0.1667, 0.1136], ["N", 0.1667, 0.6667, 0.1276], ["N", 0.3333, 1.0, 0.1276], ["N", 0.1667, 0.1667, 0.1276], ["N", 0.3333, 0.5, 0.1276], ["N", 0.5, 0.8333, 0.1276], ["N", 0.5, 0.3333, 0.1276], ["N", 0.6667, 0.6667, 0.1276], ["N", 0.8333, 1.0, 0.1276], ["N", 0.6667, 0.1667, 0.1276], ["N", 0.8333, 0.5, 0.1276], ["N", 0.0, 0.8333, 0.1276], ["N", 1.0, 0.3333, 0.1276], ["Ga", 0.1667, 0.6667, 0.1703], ["Ga", 0.3333, 1.0, 0.1703], ["Ga", 0.1667, 0.1667, 0.1703], ["Ga", 0.3333, 0.5, 0.1703], ["Ga", 0.5, 0.8333, 0.1703], ["Ga", 0.5, 0.3333, 0.1703], ["Ga", 0.6667, 0.6667, 0.1703], ["Ga", 0.8333, 1.0, 0.1703], ["Ga", 0.6667, 0.1667, 0.1703], ["Ga", 0.8333, 0.5, 0.1703], ["Ga", 0.0, 0.8333, 0.1703], ["Ga", 1.0, 0.3333, 0.1703], ["N", 0.0, 0.5, 0.1843], ["N", 0.1667, 0.8333, 0.1843], ["N", 0.0, 0.0, 0.1843], ["N", 0.1667, 0.3333, 0.1843], ["N", 0.3333, 0.6667, 0.1843], ["N", 0.3333, 0.1667, 0.1843], ["N", 0.5, 0.5, 0.1843], ["N", 0.6667, 0.8333, 0.1843], ["N", 0.5, 0.0, 0.1843], ["N", 0.6667, 0.3333, 0.1843], ["N", 0.8333, 0.6667, 0.1843], ["N", 0.8333, 0.1667, 0.1843], ["Ga", 0.0, 0.5, 0.2271], ["Ga", 0.1667, 0.8333, 0.2271], ["Ga", 0.0, 0.0, 0.2271], ["Ga", 0.1667, 0.3333, 0.2271], ["Ga", 0.3333, 0.6667, 0.2271], ["Ga", 0.3333, 0.1667, 0.2271], ["Ga", 0.5, 0.5, 0.2271], ["Ga", 0.6667, 0.8333, 0.2271], ["Ga", 0.5, 0.0, 0.2271], ["Ga", 0.6667, 0.3333, 0.2271], ["Ga", 0.8333, 0.6667, 0.2271], ["Ga", 0.8333, 0.1667, 0.2271], ["N", 0.1667, 0.6667, 0.2411], ["N", 0.3333, 1.0, 0.2411], ["N", 0.1667, 0.1667, 0.2411], ["N", 0.3333, 0.5, 0.2411], ["N", 0.5, 0.8333, 0.2411], ["N", 0.5, 0.3333, 0.2411], ["N", 0.6667, 0.6667, 0.2411], ["N", 0.8333, 1.0, 0.2411], ["N", 0.6667, 0.1667, 0.2411], ["N", 0.8333, 0.5, 0.2411], ["N", 0.0, 0.8333, 0.2411], ["N", 1.0, 0.3333, 0.2411], ["H", 0.3333, 1.0, 0.2634], ["H", 0.1667, 0.1667, 0.2634], ["H", 0.3333, 0.5, 0.2634], ["H", 0.5, 0.8333, 0.2634], ["H", 0.6667, 0.6667, 0.2634], ["H", 0.6667, 0.1667, 0.2634], ["H", 0.8333, 0.5, 0.2634], ["H", 0.0, 0.8333, 0.2634], ["H", 1.0, 0.3333, 0.2634], ["O", 0.9972, 0.0205, 0.8041], ["Ta", 0.8879, 0.2191, 0.6939], ["O", 0.8428, 0.7652, 0.8287], ["Y", 0.7969, 0.5065, 0.7411], ["O", 0.893, 0.3906, 0.7027], ["O", 0.8931, 0.4523, 0.9057], ["O", 0.2891, 0.7577, 0.826], ["Ta", 0.4387, 0.3163, 0.7703], ["O", 0.6529, 0.8068, 0.6552], ["O", 0.7325, 0.0112, 0.9036], ["O", 0.0017, 0.6717, 0.7013], ["O", 0.7331, 0.756, 0.8836], ["O", 0.1597, 0.9898, 0.6995], ["O", 0.1667, 0.8546, 0.6542], ["Ta", 0.1514, 0.1285, 0.724], ["O", 0.7805, 0.2973, 0.823], ["O", 0.0476, 0.0388, 0.9602], ["O", 0.3483, 0.3357, 0.9159], ["Ta", 0.8268, 0.3847, 0.8645], ["O", 0.1539, 0.3383, 0.6552], ["O", 0.2041, 0.3211, 0.9606], ["O", 0.9932, 0.5564, 0.9545], ["O", 0.6502, 0.2976, 0.8769], ["Ta", 0.8896, 0.0931, 0.8796], ["O", 0.484, 0.0312, 0.8248], ["O", 0.0615, 0.7669, 0.7999], ["Ta", 0.9491, 0.8418, 0.7843], ["O", 0.8802, 0.5703, 0.8519], ["O", 0.3743, 0.8124, 0.7658], ["O", 0.1137, 0.5935, 0.8714], ["O", 0.8793, 0.674, 0.6517], ["O", 0.2185, 0.5132, 0.7085], ["O", 0.475, 0.1319, 0.7027], ["O", 0.1756, 0.8642, 0.9639], ["O", 0.9283, 0.7028, 0.9063], ["O", 0.5083, 0.064, 0.9183], ["O", 0.724, 0.5116, 0.6981], ["O", 0.9414, 0.2183, 0.783], ["Ta", 0.3495, 0.9926, 0.6759], ["O", 0.6968, 0.3694, 0.6527], ["O", 0.7671, 0.859, 0.7813], ["O", 0.8228, 0.679, 0.9625], ["O", 0.3543, 0.1565, 0.9588], ["Ta", 0.1749, 0.1619, 0.9329], ["O", 0.0371, 0.4989, 0.8176], ["O", 0.4509, 0.4814, 0.7803], ["O", 0.3255, 0.8617, 0.7071], ["O", 0.037, 0.9386, 0.7507], ["Ta", 0.5938, 0.1875, 0.8013], ["Ta", 0.643, 0.7529, 0.6937], ["O", 0.3101, 0.6206, 0.9624], ["Y", 0.5101, 0.3431, 0.6868], ["Ta", 0.636, 0.0067, 0.9394], ["O", 0.4979, 0.5683, 0.6986], ["Ta", 0.8655, 0.507, 0.6733], ["O", 0.4742, 0.1313, 0.7683], ["O", 0.9998, 0.4997, 0.6498], ["O", 0.2859, 0.2805, 0.703], ["O", 0.5357, 0.3211, 0.807], ["Ta", 0.5762, 0.5883, 0.8867], ["O", 0.7724, 0.1541, 0.9593], ["O", 0.9831, 0.9581, 0.6528], ["Ta", 0.9258, 0.3779, 0.7878], ["O", 0.8024, 0.6534, 0.7727], ["O", 0.6461, 0.0301, 0.7856], ["O", 0.9172, 0.2704, 0.8706], ["O", 0.4412, 0.4402, 0.6516], ["O", 0.2456, 0.7738, 0.9164], ["O", 0.4925, 0.5157, 0.9616], ["O", 0.2371, 0.0447, 0.9127], ["O", 0.4586, 0.9527, 0.964], ["O", 0.5409, 0.7699, 0.8153], ["Ta", 0.9194, 0.7898, 0.8666], ["O", 0.2472, 0.199, 0.7599], ["O", 0.9728, 0.9779, 0.8706], ["O", 0.4698, 0.9685, 0.6521], ["O", 0.0053, 0.514, 0.7582], ["O", 0.3614, 0.1524, 0.6539], ["Y", 0.5212, 0.9988, 0.7341], ["O", 0.538, 0.529, 0.8495], ["Ta", 0.9956, 0.8367, 0.6788], ["Y", 0.6271, 0.6349, 0.8064], ["O", 0.8007, 0.0331, 0.8404], ["O", 0.5861, 0.846, 0.7166], ["O", 0.7334, 0.1182, 0.7141], ["O", 0.4474, 0.6227, 0.9066], ["O", 0.748, 0.3233, 0.7707], ["Ta", 0.3059, 0.4808, 0.6765], ["O", 0.6847, 0.3761, 0.9559], ["O", 0.6545, 0.5011, 0.9102], ["O", 0.6439, 0.8644, 0.9594], ["O", 0.8407, 0.1669, 0.6555], ["O", 0.1025, 0.8288, 0.8577], ["Ta", 0.8332, 0.0315, 0.8005], ["O", 0.0417, 0.1659, 0.9081], ["O", 0.3367, 0.6315, 0.6536], ["O", 0.5565, 0.3774, 0.7391], ["Ta", 0.4549, 0.8627, 0.8031], ["Y", 0.5167, 0.2728, 0.9204], ["Ta", 0.1016, 0.6854, 0.834], ["O", 0.1665, 0.4632, 0.9171], ["Ta", 0.0997, 0.5798, 0.9115], ["O", 0.8364, 0.8074, 0.7015], ["Y", 0.1871, 0.6665, 0.7287], ["Ta", 0.3081, 0.9458, 0.9353], ["O", 0.0055, 0.1617, 0.7145], ["Ta", 0.3446, 0.5011, 0.939], ["Ta", 0.829, 0.5617, 0.9353]]}, "definitions": "The barrier for holes is the channel's valence edge less the insulator's, and that for electrons is the insulator's conduction edge less the channel's. By our own rule, the glass's valence edge passes over one filled level for every 20 anions, which in oxides usually puts it 0.2 to 0.7 eV under the highest, and with nitrogen can put it further. Its conduction edge passes over up to as many empty levels that are spread over fewer than ten atoms.", "run_times": ["r²SCAN and HSE06 on the channel's crystal (4 atoms): 11 s on 16 vCPUs (Intel Xeon).", "melt, quench and vibrations of the glass with PET-MAD, 6 runs (99 atoms): 1,159 to 2,492 s each on 4 vCPUs (AMD EPYC, Intel Xeon).", "r²SCAN relaxation of the glass in the DFT code, 6 runs (99 atoms): 208 to 518 s each on 16 vCPUs (AMD EPYC, Intel Xeon).", "levels of the glass in the DFT code, once with HSE06 and twice with dielectric-dependent PBE0, 6 runs (99 atoms): 199 to 825 s each on 16 vCPUs (AMD EPYC, Intel Xeon).", "melt and quench of the insulator on the channel with PET-MAD, 10 runs (276 atoms): 1,174 to 1,927 s each on 16 vCPUs (AMD EPYC).", "r²SCAN relaxation of the stack in the DFT code, 10 runs (366 atoms): 521 to 1,142 s each on 16 vCPUs (Intel Xeon)."]}